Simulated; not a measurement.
{"formula": "RbCaMn2Br8", "space_group": "P-3", "property": "band gap", "method": {"name": "HSE06, without phonons or spin–orbit coupling", "program": "dft", "known_error": "In our tests HSE06 and r²SCAN disagreed on which magnets are half-metals, as on Co₂MnSi and Co₂FeSi, and we have no test of one spin's gap against measurement."}, "notes": ["HSE06 exaggerates a metal's splitting of the spins, and can make a half-metal of one that really has no such gap, or no moments.", "The calculation keeps the crystal's symmetry, so it could miss a gap that needs orbitals or charges to order, or atoms to pair.", "The remaining notes are on the crystal's structure and ground state.", "r²SCAN+U+rVV10 can choose the wrong magnetic order, or give one to a crystal that really has none."], "caution": "The crystal's structure or ground state is in some doubt; see the notes after the results.", "values": {"band_gap_eV": 0.0, "gap_of_one_spin_eV": 5.6, "sizes_of_the_largest_moments_within_atomic_spheres_μB": {"Mn": 4.29, "Br": 0.1}}, "structure": {"cell": {"a": 6.798, "c": 9.716}, "sites": [["Rb", "1a", 0, 0, 0], ["Ca", "1b", 0, 0, 0.5], ["Mn", "2d", "1/3", "2/3", 0.2487], ["Br", "2d", "1/3", "2/3", -0.0028], ["Br", "6g", 0.0218, 0.3442, 0.6794]], "relaxed_in": "r²SCAN+U+rVV10 (U = 1.7 eV on Mn)", "starting_structure": "a calculated one from the Alexandria database"}, "ground_state": {"method": "r²SCAN+U+rVV10", "program": "dft", "energy_above_hull_meV_per_atom": 117, "band_gap_eV": 0.0, "magnetic_order": "ferromagnetic"}, "notes_on_the_results": {"notes": ["It is a half-metal in HSE06: the minority spin has a gap of 5.60 eV, with the Fermi level about 0.8 eV above the gap's lower edge.", "In r²SCAN+U+rVV10 it is a half-metal too.", "The remaining notes are on the crystal's structure and ground state.", "The ground state's Fermi level lies about 0.1 eV below a gap of about 4.0 eV, with 1 hole between them for every 12 atoms.", "The crystal comes out as a metal with its U, which suits insulators: a U favours moments, and an order of charges or orbitals that would open a gap can be missed."]}, "run_times": {"this_property": ["HSE06 single point with band energies (12 atoms, 48 k-points, bands at 6 k-points, spin-polarised): 2.1 min on 16 vCPUs (Intel Xeon).", "HSE06 single point with band energies (12 atoms, 48 k-points, bands at 6 k-points, spin-polarised): 38 s on 32 vCPUs (Intel Xeon).", "PBEsol+U single point, 2 runs (12 atoms, 9 k-points, spin-polarised): 6 to 11 s each on 4 vCPUs (Intel Xeon).", "PBEsol+U search for the lowest filling of the orbitals (12 atoms, 9 k-points, spin-polarised, light settings): 10 s on 4 vCPUs (Intel Xeon).", "Together these used 56 vCPU-minutes."]}}